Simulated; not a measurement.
{"formula": "Rb3Li2UCl9", "space_group": "P-3m1", "property": "effective masses", "method": {"name": "r²SCAN+U without spin–orbit coupling or phonons, as the bare bands' conductivity masses, averaged over each edge's carriers at 300 K", "program": "The DFT code and BoltzTraP2 26.3.1"}, "notes": ["A carrier's mass is the harmonic mean over directions.", "The distance to the next band is the least at one k-point, among the states within 0.1 eV of the edge.", "A density-of-states mass is that of one band with both spins which would hold as many carriers.", "The moments are held in their order, which a real crystal may have lost at 300 K. Another order, even of nearly the same energy, can halve or double a heavy mass.", "Values are capped at 50 mₑ. A heavier mass is only rough, and the interpolation's noise can make it far too light.", "These masses can depend strongly on the U, and with the same U two codes differed by a quarter in one of our tests. Real carriers in such a crystal may hop as small polarons, which are left out.", "In reality an actinide's 5f bands are much changed by spin–orbit coupling and by correlation, which are left out, so the figures for any edge that is made of them are only a rough guide.", "The remaining notes are on the crystal's structure and ground state.", "The ground state's moments on uranium are the spins alone, without the orbital moments that spin–orbit coupling brings. The real moments on uranium, and their order, may be quite different, or they may vanish.", "In our tests on UO₂, CeO₂ and CeF₃, the gap in r²SCAN+U was about 1 to 3 eV too narrow (against the measured gaps in Chen and Kaltsoyannis, J. Phys. Chem. C 126, 11426, 2022; Lukens et al., Chemical Science, 2023; and Itoh et al., Journal of Luminescence, 2009).", "With spin–orbit coupling a gap in r²SCAN+U is usually too narrow, so it needn't be nearer the real one than the gap without.", "r²SCAN+U can choose the wrong magnetic order, or give one to a crystal that really has none."], "caution": "Some of these results are doubtful; see the notes after them.", "values": {"electron_mass_mₑ": 11, "electron_masses_by_direction_mₑ": {"in the ab plane": 8.1, "along c": 34}, "electron_density_of_states_mass_mₑ": 7.5, "effective_density_of_conduction_states_at_300_K_per_cm3": 5.1e+20, "conduction_bottom_at": "M", "distance_to_the_next_conduction_band_of_its_spin_eV": 0.0, "distance_to_the_conduction_bottom_of_the_other_spin_eV": 0.93, "hole_mass_mₑ": 16, "hole_masses_by_direction_mₑ": {"in the ab plane": 11, "along c": "over 50"}, "hole_density_of_states_mass_mₑ": 5.2, "effective_density_of_valence_states_at_300_K_per_cm3": 3e+20, "valence_top_at": "Γ", "distance_to_the_next_valence_band_of_its_spin_eV": 0.05, "distance_to_the_valence_top_of_the_other_spin_eV": 0.58}, "structure": {"cell": {"a": 7.286, "c": 9.269}, "sites": [["Rb", "1a", 0, 0, 0], ["Rb", "2d", "1/3", "2/3", 0.2819], ["Li", "2d", "1/3", "2/3", 0.8881], ["U", "1b", 0, 0, 0.5], ["Cl", "3e", 0.5, 0, 0], ["Cl", "6i", 0.1679, 0.8321, 0.6668]], "relaxed_in": "r²SCAN+U (U = 1 eV on uranium)", "starting_structure": "a calculated one from the Alexandria database"}, "ground_state": {"method": "r²SCAN+U", "program": "dft", "energy_above_hull_meV_per_atom": 19, "magnetic_order": "ferromagnetic", "kind_of_order_is_decided_in_this_method": false}, "notes_on_the_results": {"notes": ["Holes, whose edge lies at Γ: 11.3 mₑ in the ab plane and 140 along c, with a harmonic mean of 16.2. Their density-of-states mass, that of one band with both spins which would hold as many carriers as all their valleys do, is 5.21 mₑ. At the edge's own wavevector, the next band of its spin lies 0.15 eV lower. Among the states within 0.1 eV of the edge, that vertical distance falls to about 0.05 eV. The other spin's edge lies about 0.58 eV lower.", "The gap of these bands, 1.82 eV, is well under HSE06's, 3.19, so their edges may be other states than the real ones, or have other shapes.", "The remaining notes are on the crystal's structure and ground state.", "The magnetic order is undecided, since the lowest states are too close to rank with confidence. The spins lie 7.3 Å or more apart and hardly couple, so they would be paramagnetic at all but the lowest temperatures.", "The gap depends on the order: in r²SCAN+U and on the same k-points, another state, with opposed spins and no net moment, has a gap that is 0.07 eV wider."], "on_the_method": {"known_error": "We have no test on magnets or on bands as narrow as its electrons' and holes', whose masses depend strongly on the functional and the U, and whose real carriers often hop as small polarons."}}, "run_times": {"this_property": ["r²SCAN+U single point with band energies, 5 runs (15 atoms, 144 k-points, spin-polarised): from 20 s (bands at 114 k-points) to 1.8 min (bands at 320 k-points) on 16 vCPUs, summing to 4.4 min.", "BoltzTraP2, band interpolation and Boltzmann transport (15 atoms, 4 bands, 111 irreducible k-points): 3 s on 4 vCPUs (Intel Xeon).", "Together these used 71 vCPU-minutes."]}}